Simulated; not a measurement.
{"formula": "CuCrZrS4", "space_group": "Cm", "property": "refractive index and optical absorption", "method": {"name": "r²SCAN by independent particles, moved to HSE06's gap, without excitons, local fields, phonons or spin–orbit coupling", "program": "dft", "known_error": "We have no test on magnets, and in our tests on 54 other crystals with direct gaps over 1.2 eV, it missed the refractive index measured below the gap by 3% on average."}, "notes": ["In a magnet one shift for all transitions is crude, and those within an ion's own shell, which colour many such crystals, are missing.", "HSE06 can open a false gap in a magnetic chalcogenide, pnictide or intermetallic compound of V, Cr, Fe, Co or Ni that is really a metal, or make a real gap far too wide: in one of our tests three times the measured one.", "The onsets share the error of HSE06's gap. In our tests on 44 magnetic insulators of 3d metals, HSE06 missed the measured gap, mostly an edge of absorption, by 0.7 eV on average, and was usually too wide.", "The remaining notes are on the crystal's structure and ground state.", "r²SCAN can choose the wrong magnetic order, or give one to a crystal that really has none."], "caution": "The crystal's structure or ground state is in some doubt; see the notes after the results.", "values": {"refractive_index_at_long_wavelengths": 3.04, "electronic_permittivity": 9.23, "refractive_index_at_589_nm": 3.68, "refractive_index_at_589_nm_by_polarisation": {"at 33° from a": 3.54, "at 24° from c": 3.75, "along b": 3.77}, "birefringence_at_long_wavelengths": 0.22, "birefringence_at_589_nm": 0.229, "abbe_number": null, "onset_of_direct_absorption_at_1_per_μm_eV": 1.69, "onset_above_band_gap_eV": 0.32, "onset_of_direct_absorption_at_10_per_μm_eV": 1.9, "direct_absorption_at_589_nm_per_μm": 15, "efficiency_of_an_ideal_solar_cell_0.5_μm_thick_by_direct_absorption_percent": 22.0}, "structure": {"cell": {"a": 12.549, "b": 3.599, "c": 6.189, "beta": 98.67}, "sites": [["Cu", "2a", 0, 0, 0], ["Cr", "2a", 0.2179, 0, 0.0656], ["Zr", "2a", 0.712, 0, 0.5578], ["S", "2a", 0.0973, 0, 0.7097], ["S", "2a", 0.3265, 0, 0.4224], ["S", "2a", 0.5959, 0, 0.1819], ["S", "2a", 0.8229, 0, 0.9479]], "relaxed_in": "r²SCAN", "starting_structure": "a calculated one from the Alexandria database"}, "ground_state": {"method": "r²SCAN", "program": "dft", "energy_above_hull_meV_per_atom": 52, "magnetic_order": "antiferromagnetic"}, "notes_on_the_results": {"notes": ["Every transition is moved up by 0.63 eV, which makes the least direct gap 1.66 eV, as in HSE06. The band gap in HSE06 is 1.37 eV, and without phonons nothing is absorbed between the two.", "The transition across r²SCAN's least direct gap is weak: its Kane energy 2|p|²/m is 0.07 eV, as a mean over polarisations. The first transition at that point whose mean Kane energy is 1 eV or more lies 1.28 eV higher.", "Some polarisation reaches 1 per μm at 1.66 eV, and at 1.83 eV all of them do, a spread of 0.16 eV. The first polarisation lies at 22° from c and the last at 37° from a, 84° apart.", "Up to 9 eV, the mean ε₂, smoothed by 0.1 eV, has peaks of 9.7 at 3.0 eV, 7.8 at 4.0 eV and 7.6 at 5.7 eV.", "Light of 589 nm lies above the direct gap, so the index there is the real part of a complex one, which we haven't tested and which can change fast with the wavelength. The mean index doesn't rise from 656 nm to 486, where it is 3.97 and 3.54, so it has no Abbe number.", "Sunlight (AM1.5G) offers 34.0 mA/cm² above the band gap of 1.37 eV, of which a film 500 nm thick on a mirror, with no reflection at its front, absorbs 22.5 by direct transitions. With only the radiative loss of a perfect absorber with that gap, a film's efficiency would be 22.0%.", "The remaining notes are on the crystal's structure and ground state.", "The crystal lies 52 meV per atom above another structure of this formula, one from the Materials Project in space group Imma.", "Without a U, the gap in r²SCAN of a compound with moments on an open d shell can be several times too narrow."]}, "run_times": {"this_property": ["HSE06 single point with band energies (14 atoms, 36 k-points, bands at 7 k-points, spin-polarised): 56 s on 16 vCPUs (AMD EPYC).", "r²SCAN single point with independent-particle optics (14 atoms, 144 k-points, 143 bands, k·p interpolation between the k-points, spin-polarised): 63 s on 16 vCPUs (AMD EPYC).", "r²SCAN single point with independent-particle optics (14 atoms, 144 k-points, 1 k-point for the optics, 40 empty bands, spin-polarised): 33 s on 16 vCPUs (AMD EPYC).", "Together these used 41 vCPU-minutes."]}}